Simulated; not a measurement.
{"formula": "AgBi2InS5", "space_group": "Cmc2_1", "property": "point defect", "of": {"defect": "Pb on Bi's site", "site": ["Bi", "4a", 0, 0.347, 0.2778]}, "method": {"name": "HSE06 supercell at one k-point, with the atoms held where r²SCAN left them after a search in PBEsol, and corrected for its size", "program": "VASP 6.6.1, with our DFT code for the band gap and the permittivities, and pydefect 0.10.1 for the correction"}, "notes": ["Charges from +1 to −1 were calculated, in a supercell of 54 atoms whose images lie 10.6 Å apart. There, at one mean-value k-point, away from Γ, VASP relaxed eleven defect structures with PBEsol, and then, with r²SCAN, the best at each charge that the defect held. A relaxation stops, often at its first step in the second functional, once it is predicted to gain under 4 meV more in the first or 8 meV in the second, and that gain is counted. One that runs out of steps may have up to 50 meV left. The size correction (after Kumagai and Oba) uses a static permittivity of 16 to 84 by axis. Of two sites it is on the one that is lowest at a charge of −1, by 0.25 eV in PBEsol. Its other charges were started only there, and on another site its levels may differ.", "Spin–orbit coupling is left out, and could move a level in the 6p shell of Pb by half an eV or more, though hardly one in its 6s shell.", "Only the nearest neighbours are listed, so longer bonds may be left out.", "The remaining notes are on the crystal's structure and ground state.", "r²SCAN puts Cu's and Ag's filled d levels too high, so such a compound's gap is typically 0.6 to 1.1 eV too narrow, and can close.", "With spin–orbit coupling a gap in r²SCAN is usually too narrow, so it needn't be nearer the real one than the gap without."], "values": {"host_band_gap_eV": 1.86, "stable_charges": [1, -1], "transition_levels": [{"charges": "+1/-1", "above_valence_band_eV": 0.13, "below_conduction_band_eV": 1.73}]}, "structure": {"cell": {"a": 3.923, "b": 17.691, "c": 12.714}, "sites": [["Ag", "4a", 0, 0.0124, 0], ["Bi", "4a", 0, 0.347, 0.2778], ["Bi", "4a", 0, 0.4047, 0.7338], ["In", "4a", 0, 0.2937, 0.9828], ["S", "4a", 0, 0.0033, 0.6972], ["S", "4a", 0, 0.1453, 0.924], ["S", "4a", 0, 0.2064, 0.329], ["S", "4a", 0, 0.2192, 0.6136], ["S", "4a", 0, 0.4347, 0.9328]], "relaxed_in": "r²SCAN", "starting_structure": "a calculated one from the Alexandria database"}, "ground_state": {"method": "r²SCAN", "program": "our DFT code", "energy_above_hull_meV_per_atom": 46, "magnetic_order": "none"}, "notes_on_the_results": {"notes": ["VASP then ran HSE06 on two of the defect's structures and on the perfect cell, with the atoms held. Those are the states that were stable in r²SCAN or might become so, and the hybrid hasn't tested any other charge. The valence-band top is the perfect cell's highest level, moved by r²SCAN's step from its k-point to the true top, and the gap of 1.9 eV is HSE06's by our DFT code. These values leave out spin–orbit coupling, which narrows the ground state's gap by 0.33 eV.", "As the Fermi level rises through the gap, the defect's charge goes from +1 to −1. (+1/−1) lies 0.13 eV above the valence-band top and 1.73 eV below the conduction-band bottom. It takes more than one electron at once (negative U), and there the charge 0 lies 0.12 eV higher by a hydrogen-like estimate.", "Counting from the valence-band top, the study from r²SCAN's energies, in the same gap, has (+1/−1) at 0.02 eV.", "At a charge of −1, it has 6 S at 2.74 to 3.29 Å, where Bi had 6 S at 2.57 to 3.45 Å. At a charge of +1, it has 6 S at 2.79 to 3.35 Å, where Bi had 6 S at 2.57 to 3.45 Å (of which 1 S is now 3.52 Å away), and lies 0.9 Å off the site, and one Ag atom has moved 1.1 Å away from the defect's site, and two S have formed a bond of 2.10 Å."], "on_the_method": {"known_error": "Only two deep acceptors' levels were checked, which were 0.06 and 0.13 eV deeper than measured."}}, "run_times": {"this_property": ["Our DFT code, r²SCAN single point (18 atoms, 24 k-points): 15 s on 4 vCPUs (AMD EPYC).", "Our DFT code, HSE06 single point with band energies (18 atoms, 60 k-points, bands at 3 k-points): 4.1 min on 32 vCPUs (Intel Xeon).", "Our DFT code, r²SCAN single point with band energies (18 atoms, 81 k-points, bands at 4 k-points): 27 s on 4 vCPUs (AMD EPYC).", "Our DFT code, r²SCAN DFPT Γ-point phonons, permittivity and Born charges with their ground state (18 atoms, 81 k-points, further k-points of its own for the field's response): 2.9 min on 16 vCPUs (AMD EPYC).", "Our DFT code, r²SCAN DFPT Γ-point phonons with their ground state (18 atoms, 240 k-points): 4.5 min on 16 vCPUs (AMD EPYC).", "pydefect, finite-size charge corrections, 13 runs: 3 to 5 s each on 4 vCPUs, summing to 43 s.", "Its runs, timed or not, include those on the perfect crystal, and the semilocal search for the defect's structures."]}}